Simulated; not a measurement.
{"material": "amorphous SiO₂/largely crystalline HfO₂ with an oxide layer of 75% Sc and 25% Ba", "family": "dipole layers between amorphous silica and largely crystalline hafnia", "design": {"dopant": "Ba", "codopant": "Sc", "share": 75}, "added_cations_1e14_per_cm2": {"Ba": 1.81, "Sc": 5.44}, "method": "Learned potentials made this structure. NEP89 quenched the two films, and PET-MAD relaxed them, and then, with every mass set to 25 u, melted the middle of the stack at 5000 K, held it at 3200 K for 4.5 ps, cooled it to 1400 K in 9 ps and then to 100 K, and relaxed it. r²SCAN at 500 eV (PAW, Γ point, dipole correction) then relaxed it for up to 12 steps, towards 0.12 eV/Å. Atoms tagged 0 stayed where the potentials put them, and those tagged 2 moved as one body. The undoped stacks' and crystalline oxides' values were calculated beforehand in the DFT code, with the same PAW files. A threshold shift is the vacuum step of a blank, which is the same stack with a layer of HfO₂, less this stack's.", "check_against_measurements": "This method missed its check: for six elements, differences between mean shifts were 0.32 V off, where 0.25 was allowed and predicting no change gives 0.44. That supports a large change's direction, and not its size. The other quantities are unchecked. No measured shift was compared for Ba. Measured with Sc alone, in other stacks: −0.05 V for a whole film of its oxide, with fixed charge taken out (Adachi et al., ECS Transactions 11(4), 157, 2007).", "limits": "There is no silicon channel, gate metal or fixed charge, and the layer was put at the interface by hand. The potentials have no explicit long-range electrostatics. PET-MAD's energies favour large dipoles more than r²SCAN's do, so it probably exaggerates differences between layers. The slab's free faces can set its gap. The melt's height is fixed by an assumed volume for each oxide, which the added thickness mostly repeats.", "note": "This is one small glass. Its step scatters from glass to glass by 0.6 to 1.2 V, depending on the layer, so only the mean of many is a prediction. A state's shares are as the DFT code divides it among the atoms, and another division would give other shares.", "zero_of_the_shifts": "The blank only adds HfO₂ to HfO₂, which should shift nothing, yet its vacuum step lies 0.26 ± 0.05 V from that of the stack with no layer, for an unknown cause. So the zero of these shifts is unsure by about that much, and those from the blank were mostly more negative than the measured ones.", "threshold_shift_of_all_cells_V": {"mean": -0.555, "standard_error": 0.081, "cells": 128, "mean_from_the_stack_with_no_layer": -0.291}, "r2SCAN": {"vacuum_step_hafnia_less_silica_eV": -0.573, "slab_gap_eV": 4.135, "highest_filled_state_shares": {"O": 0.96, "Si": 0.0, "Hf": 0.04, "Sc": 0.0, "Ba": 0.0}, "lowest_empty_state_shares": {"O": 0.36, "Si": 0.05, "Hf": 0.04, "Sc": 0.51, "Ba": 0.05}, "threshold_shift_V": -1.288, "largest_force_left_eV_per_angstrom": 0.118, "dopants": {"Ba": {"effective_coordination_number": 3.77, "oxygen_bond_angstrom": 2.601, "share_of_its_oxygens_on_Si": 0.44, "share_of_its_oxygens_on_Hf": 0.67}, "Sc": {"effective_coordination_number": 4.81, "oxygen_bond_angstrom": 2.055, "share_of_its_oxygens_on_Si": 0.44, "share_of_its_oxygens_on_Hf": 0.67}}, "Si_O_Si_bridges": 42, "oxygens_on_one_Si": 12, "O_O_bonds": 0}, "structure_from_the_learned_potentials": {"cell_angstrom": [10.5, 10.5, 29.0], "elements": "O O O O Si O Si O O O O O Si O O Si Si Si O Si Si O O O Si O Si O O Si O O O Si O O O O O Si Si O O Si O O O O O Si Si O O O O O O Si Si O Si O O O Si Si O O Si O O Si O Hf Hf O O O O O O O O O O O O Hf O O Hf Hf O O O Hf Hf O O Hf O Hf Hf O Hf Hf Hf Hf O O Hf O Hf O O O O O O O O O O Hf O O O O Hf Hf Hf Hf O O O O Hf O Hf O O Hf O O Sc O O Ba Sc Sc Sc O Sc O Sc Ba O O O O O O O", "tags": "0100111100100001010001101111000100100000111011001000101111110001101011012121122222111221122212221112111211211122221211112111212221121222222121111111111111111111111", "positions_angstrom": [[7.958, 3.794, 7.659], [6.157, 8.659, 10.107], [5.118, 6.359, 5.359], [9.864, 5.05, 6.108], [2.863, 9.737, 9.534], [0.765, 2.83, 9.765], [3.026, 4.741, 11.025], [0.594, 2.109, 14.472], [9.252, 0.925, 7.811], [0.346, 1.408, 5.678], [4.556, 4.461, 11.541], [6.62, 9.999, 7.673], [1.799, 3.466, 8.622], [5.679, 4.941, 7.448], [5.818, 0.955, 5.5], [0.46, 8.748, 13.767], [1.825, 1.175, 6.355], [7.024, 7.721, 11.244], [1.164, 7.209, 6.566], [4.845, 2.131, 6.051], [5.746, 4.946, 5.815], [6.359, 3.692, 9.749], [5.191, 1.798, 11.18], [1.703, 10.051, 6.361], [0.966, 1.303, 10.367], [6.245, 6.784, 12.206], [8.042, 2.65, 13.065], [6.706, 3.403, 12.492], [5.318, 7.782, 7.689], [0.31, 5.913, 7.14], [3.46, 8.271, 6.014], [2.063, 4.284, 12.21], [8.858, 8.914, 8.84], [5.643, 9.071, 8.622], [2.683, 8.901, 10.914], [2.117, 8.838, 8.44], [7.311, 4.863, 5.351], [4.976, 3.59, 5.299], [1.847, 2.175, 7.643], [2.095, 8.552, 6.841], [9.492, 7.535, 9.441], [10.133, 6.206, 18.028], [7.698, 0.631, 9.878], [9.296, 1.217, 6.181], [9.272, 3.085, 12.162], [3.021, 4.012, 9.546], [4.357, 10.012, 8.94], [9.771, 6.56, 8.166], [8.305, 7.068, 10.474], [6.4, 3.652, 8.132], [5.002, 7.804, 6.089], [8.697, 2.614, 5.605], [0.374, 7.611, 10.294], [8.28, 0.032, 5.632], [10.278, 0.256, 10.052], [1.229, 1.368, 11.926], [2.698, 6.349, 10.899], [8.985, 0.038, 9.118], [8.238, 9.873, 13.288], [1.22, 7.684, 12.773], [6.719, 10.214, 6.036], [3.318, 1.574, 5.777], [5.481, 2.404, 7.561], [10.347, 8.121, 15.127], [1.4, 0.804, 14.983], [8.514, 4.124, 6.163], [2.306, 0.709, 9.681], [6.064, 8.851, 5.411], [5.695, 3.328, 11.195], [7.384, 9.136, 12.09], [1.253, 4.799, 7.873], [1.716, 7.61, 11.209], [6.333, 2.429, 21.877], [8.851, 9.485, 19.591], [7.798, 2.426, 23.27], [7.798, 0.77, 19.385], [10.175, 4.276, 19.939], [1.08, 5.929, 21.88], [1.081, 9.433, 21.877], [1.083, 2.432, 21.887], [9.056, 9.442, 21.68], [3.844, 7.683, 23.636], [4.947, 0.596, 20.061], [7.62, 4.231, 19.774], [5.27, 4.064, 16.222], [6.65, 4.174, 23.699], [3.807, 9.443, 21.681], [1.089, 0.658, 18.387], [8.047, 3.194, 17.552], [3.843, 4.181, 23.647], [5.22, 7.677, 22.171], [7.803, 5.926, 23.269], [4.981, 6.036, 18.136], [1.406, 7.682, 23.689], [9.059, 2.43, 21.688], [5.214, 0.679, 22.169], [6.212, 4.275, 18.09], [2.497, 7.724, 19.845], [7.671, 9.087, 17.748], [10.464, 0.682, 22.172], [9.789, 9.558, 12.946], [6.264, 7.638, 18.464], [3.715, 9.467, 19.609], [6.656, 7.677, 23.695], [3.524, 5.809, 19.526], [3.902, 9.708, 16.211], [7.803, 9.431, 23.266], [3.769, 2.342, 19.552], [10.259, 0.603, 20.026], [2.443, 0.6, 19.848], [2.553, 5.929, 23.266], [6.33, 9.428, 21.881], [2.551, 2.43, 23.274], [9.09, 4.181, 23.643], [5.369, 2.321, 18.169], [1.399, 0.679, 23.698], [8.335, 3.044, 14.609], [7.701, 7.7, 19.885], [5.019, 7.772, 20.064], [7.464, 6.04, 17.844], [9.09, 0.678, 23.644], [10.254, 7.709, 20.062], [4.957, 4.17, 19.932], [8.804, 5.932, 19.569], [6.647, 0.679, 23.695], [5.333, 0.636, 16.103], [3.841, 0.682, 23.643], [1.402, 4.183, 23.701], [10.468, 7.682, 22.167], [8.834, 2.584, 19.495], [1.069, 7.685, 18.468], [10.467, 4.178, 22.175], [8.293, 0.816, 16.534], [9.057, 5.932, 21.683], [9.095, 7.683, 23.636], [3.81, 5.927, 21.683], [2.552, 9.434, 23.264], [3.808, 2.434, 21.689], [5.215, 4.175, 22.174], [2.164, 6.055, 17.951], [6.331, 5.925, 21.884], [9.512, 2.436, 16.187], [5.036, 9.292, 17.938], [0.406, 0.548, 16.282], [0.649, 3.012, 12.672], [1.523, 9.906, 14.164], [7.864, 9.329, 14.716], [4.73, 6.029, 14.054], [0.885, 4.415, 18.167], [6.627, 0.546, 17.68], [9.107, 9.562, 16.298], [2.481, 4.043, 19.501], [6.389, 0.297, 11.142], [10.294, 9.376, 18.1], [4.293, 2.339, 16.396], [8.989, 5.856, 15.65], [10.434, 2.347, 18.166], [4.271, 8.202, 15.186], [2.397, 9.406, 17.747], [2.956, 0.999, 15.342], [7.737, 0.946, 12.904], [0.102, 4.137, 16.293], [2.733, 2.008, 17.763]]}, "structure_after_r2SCAN": {"cell_angstrom": [10.5, 10.5, 29.0], "elements": "O O O O Si O Si O O O O O Si O O Si Si Si O Si Si O O O Si O Si O O Si O O O Si O O O O O Si Si O O Si O O O O O Si Si O O O O O O Si Si O Si O O O Si Si O O Si O O Si O Hf Hf O O O O O O O O O O O O Hf O O Hf Hf O O O Hf Hf O O Hf O Hf Hf O Hf Hf Hf Hf O O Hf O Hf O O O O O O O O O O Hf O O O O Hf Hf Hf Hf O O O O Hf O Hf O O Hf O O Sc O O Ba Sc Sc Sc O Sc O Sc Ba O O O O O O O", "tags": "0100111100100001010001101111000100100000111011001000101111110001101011012121122222111221122212221112111211211122221211112111212221121222222121111111111111111111111", "positions_angstrom": [[7.958, 3.794, 7.659], [6.173, 8.666, 10.104], [5.118, 6.359, 5.359], [9.864, 5.05, 6.108], [2.867, 9.749, 9.522], [0.765, 2.834, 9.757], [3.072, 4.775, 10.979], [0.775, 2.178, 14.342], [9.252, 0.925, 7.811], [0.346, 1.408, 5.678], [4.586, 4.469, 11.526], [6.62, 9.999, 7.673], [1.799, 3.466, 8.622], [5.679, 4.941, 7.448], [5.818, 0.955, 5.5], [0.596, 8.824, 13.688], [1.825, 1.175, 6.355], [7.048, 7.727, 11.231], [1.164, 7.209, 6.566], [4.845, 2.131, 6.051], [5.746, 4.946, 5.815], [6.37, 3.695, 9.741], [5.219, 1.805, 11.194], [1.703, 10.051, 6.361], [0.974, 1.299, 10.339], [6.252, 6.796, 12.179], [8.123, 2.646, 12.976], [6.767, 3.412, 12.459], [5.318, 7.782, 7.689], [0.31, 5.913, 7.14], [3.46, 8.271, 6.014], [2.08, 4.35, 12.146], [8.858, 8.914, 8.84], [5.643, 9.071, 8.622], [2.689, 8.93, 10.901], [2.117, 8.838, 8.44], [7.311, 4.863, 5.351], [4.976, 3.59, 5.299], [1.847, 2.175, 7.643], [2.095, 8.552, 6.841], [9.499, 7.536, 9.438], [10.403, 6.293, 17.863], [7.694, 0.621, 9.886], [9.296, 1.217, 6.181], [9.302, 2.984, 11.967], [3.041, 4.004, 9.522], [4.357, 10.012, 8.94], [9.771, 6.56, 8.166], [8.323, 7.055, 10.468], [6.4, 3.652, 8.132], [5.002, 7.804, 6.089], [8.697, 2.614, 5.605], [0.39, 7.613, 10.274], [8.28, 0.032, 5.632], [10.284, 0.252, 10.044], [1.288, 1.381, 11.882], [2.745, 6.376, 10.798], [8.98, 0.039, 9.122], [8.32, 9.875, 13.258], [1.278, 7.686, 12.723], [6.719, 10.214, 6.036], [3.318, 1.574, 5.777], [5.481, 2.404, 7.561], [10.546, 8.213, 15.073], [1.609, 0.875, 14.822], [8.514, 4.124, 6.163], [2.304, 0.717, 9.629], [6.064, 8.851, 5.411], [5.725, 3.332, 11.192], [7.474, 9.13, 12.058], [1.253, 4.799, 7.873], [1.752, 7.613, 11.158], [6.635, 2.523, 21.709], [9.123, 9.587, 19.448], [8.099, 2.521, 23.102], [8.094, 0.891, 19.215], [10.458, 4.373, 19.769], [1.381, 6.024, 21.712], [1.382, 9.528, 21.709], [1.384, 2.527, 21.719], [9.357, 9.537, 21.512], [4.146, 7.777, 23.468], [5.251, 0.68, 19.864], [7.886, 4.335, 19.623], [5.498, 4.164, 16.057], [6.952, 4.269, 23.531], [4.109, 9.538, 21.513], [1.355, 0.752, 18.236], [8.32, 3.329, 17.394], [4.144, 4.275, 23.479], [5.522, 7.772, 22.003], [8.104, 6.02, 23.101], [5.247, 6.137, 17.973], [1.707, 7.776, 23.521], [9.36, 2.524, 21.52], [5.516, 0.774, 22.001], [6.474, 4.374, 17.935], [2.77, 7.822, 19.668], [7.913, 9.21, 17.643], [10.766, 0.777, 22.004], [9.885, 9.619, 12.903], [6.54, 7.735, 18.323], [3.99, 9.565, 19.452], [6.957, 7.772, 23.527], [3.795, 5.912, 19.363], [4.132, 9.798, 16.067], [8.104, 9.525, 23.098], [4.043, 2.445, 19.382], [10.555, 0.682, 19.87], [2.732, 0.704, 19.683], [2.854, 6.024, 23.098], [6.631, 9.523, 21.713], [2.852, 2.525, 23.106], [9.392, 4.276, 23.475], [5.63, 2.426, 17.988], [1.7, 0.774, 23.53], [8.543, 3.121, 14.465], [7.98, 7.786, 19.735], [5.296, 7.867, 19.903], [7.728, 6.142, 17.68], [9.391, 0.773, 23.476], [10.539, 7.798, 19.894], [5.238, 4.266, 19.758], [9.086, 6.029, 19.41], [6.949, 0.774, 23.527], [5.572, 0.722, 15.95], [4.142, 0.777, 23.475], [1.703, 4.278, 23.533], [10.769, 7.776, 21.999], [9.101, 2.701, 19.346], [1.334, 7.779, 18.299], [10.768, 4.273, 22.007], [8.514, 0.914, 16.371], [9.359, 6.026, 21.515], [9.396, 7.778, 23.468], [4.111, 6.021, 21.515], [2.853, 9.528, 23.096], [4.109, 2.529, 21.521], [5.516, 4.27, 22.006], [2.439, 6.145, 17.783], [6.633, 6.02, 21.716], [9.759, 2.52, 16.047], [5.286, 9.368, 17.768], [0.646, 0.625, 16.141], [0.667, 3.052, 12.549], [1.685, 9.977, 13.998], [7.993, 9.295, 14.682], [4.787, 6.02, 14.084], [1.156, 4.501, 17.994], [6.841, 0.633, 17.556], [9.325, 9.657, 16.199], [2.76, 4.139, 19.338], [6.404, 0.284, 11.178], [10.542, 9.471, 17.953], [4.536, 2.424, 16.222], [9.204, 5.948, 15.527], [10.687, 2.434, 18.005], [4.428, 8.29, 15.038], [2.64, 9.511, 17.59], [3.168, 1.071, 15.171], [7.781, 0.941, 12.895], [0.345, 4.228, 16.123], [2.987, 2.119, 17.599]]}, "run_times": ["melt and quench of 2 cells with the learned potential PET-MAD, 64 runs (163 atoms): 2,089 to 5,390 s each on 4 vCPUs (AMD EPYC, Intel Xeon).", "r²SCAN relaxation, 128 runs (163 atoms): 116 to 1,160 s each on 16 vCPUs (AMD EPYC, Intel Xeon).", "HSE06 single point, 4 runs (163 atoms): 442 to 1,558 s each on 16 vCPUs (AMD EPYC, Intel Xeon)."]}